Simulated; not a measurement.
{"property": "segregation of a dopant, solute or vacancy to a planar fault", "host": "Rh", "host_structure": "fcc", "fault": "intrinsic stacking fault on (1 1 1)", "guest": "Sb on a site of Rh", "series": ["Guests on sites of Rh at the intrinsic stacking fault on (1 1 1) in fcc Rh"], "definition": "A segregation energy is that of the cell with the guest at a site, less that with it at the reference, 12.1 Å from the fault's middle. A negative one means that the fault binds the guest.", "method": "r²SCAN, with plane waves and PAW, in a fixed periodic cell of 132 sites, in which the faults lie 24 Å apart and the guest 9.3 Å from its images. The learned potential PET-MAD, which knows no charge, relaxed 15 starts, with the guest or its neighbours pushed off each site. r²SCAN relaxed every atom, from each ideal site, keeping each start's symmetry. The plane waves faded out smoothly about a cutoff of 450 eV, with Gaussian smearing of 0.2 eV, and energies are taken to zero width. It was relaxed on 4×4×1 k-points, and its energy is on 7×7×2. The DFT code's search for lower electronic states ran on each final structure, on the coarser mesh, and included magnetic ones. PBEsol and RPBE repeated the main sites as single points on r²SCAN's structures, at 360 and 360 eV. The structures were scaled by 0.995 for PBEsol and 1.014 for RPBE, which brings the pure host to that functional's own volume. There is no spin–orbit coupling, and no vibration or temperature. Neighbours are listed out to 3.28 Å, or to 1.22 times the nearest one's distance if that is more.", "known_errors": "No segregation energy has been checked directly. The changes that they imply in an intrinsic fault's energy missed their check against four measured alloys of Cu and Ag, with 5 to 10% of solute: all fell, as measured, but the median error was 75% (8 mJ/m²), and the three of Cu fell too far. Wider or longer cells, or denser k-meshes, moved the energies of ten substitutional solutes in nonmagnetic elemental metals by 0.005 eV (5%) on average, and at most by 0.02. Larger cells weren't tried in compounds. A search with three times the starts and no symmetry changed one of 13 cases drawn at random, none of them an interstitial, by over 0.01 eV. That was Ni in TiN, by 0.06, which can leave its site in several directions. A metal's expansion is an estimate, corrected by the finer mesh's stress and a guessed stiffness, and can differ by 0.05 Å from its relaxed structure's.", "segregation_energy_on_the_site_nearest_the_fault's_middle_eV": {"r2SCAN": -0.099, "PBEsol": -0.094, "RPBE": -0.083}, "agreement": "The methods agree on the sign. They span 0.016, or 17% of their mean size.", "sites": [{"height_ang": -1.11, "segregation_energy_eV": {"r2SCAN": -0.099, "PBEsol": -0.094, "RPBE": -0.083}, "r2SCAN": {"without_the_guest": {"stacking": "hexagonal", "neighbours_ang": "9 Rh at 2.687, 3 Rh at 2.702", "bader_charge_e": -0.01}, "neighbours_ang": "9 Rh at 2.723, 3 Rh at 2.737", "move_off_the_site_ang": 0.02, "bader_charge_e": 0.72, "segregation_on_the_coarser_mesh_eV": -0.147}}, {"height_ang": -3.3, "segregation_energy_eV": {"r2SCAN": -0.036, "PBEsol": -0.029, "RPBE": -0.025}, "r2SCAN": {"without_the_guest": {"stacking": "cubic", "neighbours_ang": "6 Rh at 2.684, 6 Rh at 2.688", "bader_charge_e": 0.01}, "neighbours_ang": "6 Rh at 2.718, 3 Rh at 2.724, 3 Rh at 2.734", "move_off_the_site_ang": 0.01, "bader_charge_e": 0.74, "segregation_on_the_coarser_mesh_eV": -0.059}}, {"height_ang": -5.49, "segregation_energy_eV": {"r2SCAN": 0.027}, "r2SCAN": {"without_the_guest": {"stacking": "cubic", "neighbours_ang": "3 Rh at 2.683, 9 Rh at 2.688", "bader_charge_e": 0.0}, "neighbours_ang": "6 Rh at 2.720, 6 Rh at 2.732", "move_off_the_site_ang": 0.0, "bader_charge_e": 0.72, "segregation_on_the_coarser_mesh_eV": 0.03}}, {"height_ang": -9.88, "segregation_energy_eV": {"r2SCAN": -0.013}, "r2SCAN": {"without_the_guest": {"stacking": "cubic", "neighbours_ang": "12 Rh at 2.688", "bader_charge_e": 0.0}, "neighbours_ang": "6 Rh at 2.719, 6 Rh at 2.732", "move_off_the_site_ang": 0.0, "bader_charge_e": 0.72, "segregation_on_the_coarser_mesh_eV": -0.002}}, {"height_ang": 12.07, "role": "the reference", "stands_at_eV": 0.0, "r2SCAN": {"without_the_guest": {"stacking": "cubic", "neighbours_ang": "12 Rh at 2.688", "bader_charge_e": 0.0}, "neighbours_ang": "6 Rh at 2.720, 6 Rh at 2.731", "move_off_the_site_ang": 0.0, "bader_charge_e": 0.72}}], "change_in_the_fault's_energy_for_each_percent_of_those_sites_mJ_per_m2": {"about": "It's an estimate for dilute guests spread at random, with no segregation. One part sums the energies on the 6 atomic planes of Rh nearest the fault, and is uncertain by about 2.0, from the reference alone. The other is from the fault's own stress, as each per cent changes the lattice by +0.134%, taken as alike along all axes.", "r2SCAN": -7.6, "its_parts": {"from_the_sites": -5.5, "from_the_lattice": -2.1}}, "relaxation_volume_at_the_reference_from_the_cell's_pressure_r2SCAN_ang3": 5.5, "clean_fault_r2SCAN": {"energy_mJ_per_m2": 248, "expansion_along_the_normal_ang": 0.0, "volume_for_each_site_ang3": 13.73}, "perfect_crystal_r2SCAN": {"space_group": "Fm-3m (225)", "unstrained_cell_to_which_the_indices_refer": {"a_ang": 3.801, "b_ang": 3.801, "c_ang": 3.801, "alpha": 90.0, "beta": 90.0, "gamma": 90.0}, "bulk_modulus_at_fixed_shape_and_sites_GPa": 281}, "structures_r2SCAN": {"about": "The atoms are those nearest the guest, in Å from it, with z along the fault's normal.", "cell_ang": [[8.063, -4.655, 0.0], [0.0, 9.311, 0.0], [0.0, 0.0, 24.144]], "at_a_height_of_-1.11_ang": ["Sb 0.000 0.000 0.000", "Rh 1.353 2.363 -0.022", "Rh 2.723 -0.010 -0.022", "Rh -1.370 -2.353 -0.022", "Rh 1.370 -2.353 -0.022", "Rh -2.723 -0.010 -0.022", "Rh -1.353 2.363 -0.022", "Rh 1.372 0.792 2.216", "Rh 0.000 -1.585 2.216", "Rh -1.372 0.792 2.216", "Rh 1.360 0.785 -2.242", "Rh 0.000 -1.570 -2.242", "Rh -1.360 0.785 -2.242", "Rh -2.693 -1.555 2.205", "Rh 2.693 -1.555 2.205", "Rh 0.000 3.109 2.205", "Rh -2.690 -1.553 -2.222", "Rh 2.690 -1.553 -2.222", "Rh 0.000 3.106 -2.222", "Rh 0.000 0.000 4.390", "Rh 4.025 2.324 -0.019", "Rh 0.000 -4.647 -0.019", "Rh -4.025 2.324 -0.019", "Rh 1.346 -3.882 2.201", "Rh -2.689 3.106 2.201", "Rh 1.342 -3.884 -2.222", "Rh -2.693 3.105 -2.222", "Rh -1.345 -0.776 -4.413", "Rh 0.000 1.553 -4.413", "Rh 1.345 -0.776 -4.413"], "at_the_reference": ["Sb 0.000 0.000 0.000", "Rh 1.360 2.356 0.000", "Rh 2.720 0.000 0.000", "Rh -1.360 -2.356 0.000", "Rh 1.360 -2.356 0.000", "Rh -2.720 0.000 0.000", "Rh -1.360 2.356 0.000", "Rh 1.361 0.786 -2.234", "Rh -1.361 -0.786 2.234", "Rh 1.361 -0.786 2.234", "Rh 0.000 -1.571 -2.234", "Rh 0.000 1.571 2.234", "Rh -1.361 0.786 -2.234", "Rh 2.688 1.552 2.201", "Rh -2.688 -1.552 -2.201", "Rh 0.000 -3.104 2.201", "Rh 2.688 -1.552 -2.201", "Rh -2.688 1.552 2.201", "Rh 0.000 3.104 -2.201", "Rh 4.032 2.328 0.000", "Rh 0.000 4.655 0.000", "Rh 4.032 -2.328 0.000", "Rh 2.695 -3.105 2.202", "Rh 1.342 -3.886 -2.202", "Rh -1.342 3.886 2.202", "Rh -2.695 3.105 -2.202", "Rh 1.344 0.776 4.404", "Rh -1.344 -0.776 -4.404", "Rh 0.000 -1.552 4.404", "Rh 1.344 -0.776 -4.404"]}, "run_times": ["r²SCAN relaxation of the perfect crystal, in the DFT code (1 atoms): 13 s on 8 vCPUs (AMD EPYC).", "r²SCAN relaxation of a fault, with single points of it and of the perfect crystal, in the DFT code (11 atoms): 267 s on 16 vCPUs (AMD EPYC).", "a search of a guest's sites and forms on the learned potential PET-MAD (132 atoms): 66 s on 16 vCPUs (AMD EPYC).", "r²SCAN runs of the wide cell without a guest, in the DFT code, 2 runs (132 atoms): 94 to 260 s each on 16 vCPUs (AMD EPYC).", "r²SCAN relaxation and single point of a guest at one site, in the DFT code, 5 runs (132 atoms): 988 to 2,424 s each on 16 vCPUs (AMD EPYC).", "PBEsol search for the perfect crystal's volume, in the DFT code (1 atoms): 7 s on 8 vCPUs (AMD EPYC).", "PBEsol single points on r²SCAN's structures, in the DFT code, 3 runs (132 atoms): 494 to 1,003 s each on 16 vCPUs (AMD EPYC, Intel Xeon).", "RPBE search for the perfect crystal's volume, in the DFT code (1 atoms): 8 s on 8 vCPUs (AMD EPYC).", "RPBE single points on r²SCAN's structures, in the DFT code, 3 runs (132 atoms): 460 to 1,206 s each on 16 vCPUs (AMD EPYC, Intel Xeon)."]}